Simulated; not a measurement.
{"formula": "ScNi2Sn3", "space_group": "I4/mmm", "property": "Mössbauer parameters", "of": {"nucleus": "119Sn"}, "method": {"name": "r²SCAN", "program": "dft", "known_error": "In our tests its isomer shifts missed 27 measured ones by 0.12 mm/s on average, and its splittings were typically a quarter off, and too large for tin(II)."}, "notes": ["The parameters are for atoms at rest. Velocities are for the γ ray of 23.87 keV. The splitting has the sign of eQVzz, for the excited level's tabulated quadrupole moment Q of −132 mb (Stone, IAEA, INDC(NDS)-0833, 2021). A site's number counts its element's sites in the structure's order.", "The isomer shift is against CaSnO₃ or SnO₂, from the density at the nucleus by a straight line that is fitted to the measured shifts of 27 sites. How well it ranks similar crystals hasn't been tested.", "Spin–orbit coupling is left out, which can move the gradients at and beside Sn. In our tests it moved some heavy elements' by next to nothing, and Bi's in Bi₂Se₃ by over half.", "The remaining notes are on the crystal's structure and ground state.", "r²SCAN puts grey tin, the reference for Sn, about 0.1 eV per atom too far below white tin, the metal (against the real difference in Mehl et al., arXiv:2010.07168). So a metal's formation energy can be about 0.1 eV too high for each Sn atom, as our fit to measured intermetallics also finds, with a wide scatter. That changes its energy above the hull only where elemental Sn is a competing phase."], "structure": {"cell": {"a": 4.338, "c": 25.363}, "sites": [["Sc", "4e", 0, 0, 0.1657], ["Ni", "4d", 0, 0.5, 0.25], ["Ni", "4e", 0, 0, 0.3961], ["Sn", "4e", 0, 0, 0.3008], ["Sn", "8g", 0, 0.5, 0.0576]], "relaxed_in": "r²SCAN", "starting_structure": "a guess, made by putting other elements into a structure that a learned potential had relaxed, and scaling its cell"}, "values": {"sites": {"Sn1": {"isomer_shift_mm_per_s": 1.59, "quadrupole_splitting_mm_per_s": 0.14, "Vzz_1e21_V_per_m2": -1.64, "asymmetry": 0, "Vzz_axis": "along c (towards a neighbouring Ni)"}, "Sn2": {"isomer_shift_mm_per_s": 1.94, "quadrupole_splitting_mm_per_s": -1.42, "Vzz_1e21_V_per_m2": 16.3, "asymmetry": 0.55, "Vzz_axis": "at right angles to c"}}, "mean_isomer_shift_mm_per_s": 1.82}, "ground_state": {"method": "r²SCAN", "program": "dft", "energy_above_hull_meV_per_atom": 106, "magnetic_order": "none"}, "notes_on_the_results": {"notes": ["At Sn1, a coarser mesh of k-points changes the quadrupole splitting by 0.03 mm/s.", "By Löwdin's projections, Sn1's valence shell holds 1.45 s and 3.32 p electrons, of which the p orbital along the axis of Vzz holds 1.08 electrons, and the two across it 1.12 each on average; Sn2's valence shell holds 1.43 s and 2.78 p electrons, of which the p orbital along the axis of Vzz holds 0.84 electrons, and the two across it 0.97 each on average. These counts move charge from anions to cations, so they compare only between sites with like neighbours, and to about 0.03 electron. In our tests an imbalance of under 0.2 electron followed the gradient poorly. In a few test crystals an s electron was worth about +3.6 mm/s of shift, and a p electron −0.4."]}, "run_times": {"this_property": ["r²SCAN single point with electric field gradients (12 atoms, 1,125 k-points): 18 s on 16 vCPUs (Intel Xeon).", "r²SCAN single point with electric field gradients (12 atoms, 400 k-points): 28 s on 4 vCPUs (AMD EPYC).", "r²SCAN single point (12 atoms, 400 k-points): 39 s on 4 vCPUs (AMD EPYC).", "Together these used 9.3 vCPU-minutes."]}}